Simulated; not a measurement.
{"formula": "Sc6Pt2In", "space_group": "Immm", "property": "plasma frequency and Fermi velocity", "method": {"name": "r²SCAN", "program": "The DFT code and BoltzTraP2 26.3.1", "known_error": "In our tests on 28 metals, its plasma frequencies missed the measured ones by 13% in the median and were mostly too high, most of all in the magnets Fe and FeSn, at 1.7 and 2.6 times the measured."}, "notes": ["BoltzTraP2 interpolated the bands from 1728 irreducible k-points. The sums over the Fermi surface are at 300 K, without spin–orbit coupling. The plasma frequency is Drude's, unscreened. All electrons are taken to have one mean free path λ, which isn't calculated. Correlations that make electrons heavier are left out."], "structure": {"cell": {"a": 8.917, "b": 9.009, "c": 9.78}, "sites": [["Sc", "8l", 0, 0.2919, 0.2364], ["Sc", "8m", 0.2061, 0, 0.1707], ["Sc", "8n", 0.2923, 0.3135, 0], ["Pt", "4g", 0, 0.1582, 0], ["Pt", "4i", 0, 0, 0.3597], ["In", "2b", 0, 0.5, 0.5], ["In", "2d", 0.5, 0, 0.5]], "relaxed_in": "r²SCAN", "starting_structure": "a calculated one from the Alexandria database"}, "values": {"plasma_frequency_eV": 1.36, "rms_fermi_velocity_1e5_m_per_s": 1.37, "resistivity_times_mean_free_path_1e-16_ohm_m2": 40.4, "lowest_plasma_frequency_eV": 1.28, "highest_plasma_frequency_eV": 1.39, "resistivity_times_mean_free_path_along_best_axis_1e-16_ohm_m2": 38.4, "resistivity_times_mean_free_path_along_worst_axis_1e-16_ohm_m2": 42.2}, "ground_state": {"method": "r²SCAN", "program": "dft", "energy_above_hull_meV_per_atom": 58, "magnetic_order": "none"}, "notes_on_the_results": {"notes": ["The plasma frequency is 1.39 eV along b, 1.39 along a and 1.28 along c, with a root mean square of 1.36. On their own k-mesh, these sums have 0.82 states per eV and atom at the Fermi level.", "The resistivity times λ is 38.4 × 10⁻¹⁶ Ω m² along a, 40.8 along b and 42.2 along c, with a harmonic mean of 40.4."]}, "run_times": {"this_property": ["r²SCAN single point with band energies, 10 runs (18 atoms, 108 k-points): from 19 s (bands at 95 k-points) to 2.9 min (bands at 320 k-points) on 16 vCPUs, summing to 11 min.", "BoltzTraP2, band interpolation and Boltzmann transport, 5 runs (18 atoms, 10 bands): from 3 s (38 irreducible k-points) to 18 s (1,728 irreducible k-points) on 4 vCPUs (AMD EPYC), summing to 33 s.", "Together these used 2.9 vCPU-hours."]}}